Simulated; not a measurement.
{"formula": "CaGa4O7", "space_group": "C2/c", "property": "lattice thermal conductivity", "of": {"temperature_K": 300}, "method": {"name": "the phonons' Boltzmann equation with three-phonon, four-phonon and isotope scattering, and wave-like tunnelling between branches, on forces from r²SCAN", "program": "The DFT code, phono3py 4.13 and FourPhonon 1.3, with our own scripts for the force constants", "known_error": "In our test of r²SCAN near 300 K on 44 crystals that are bonded in three dimensions, it lay typically 13% above single crystals' measured values and 50% above polycrystals', and one in ten was off by a factor of 2."}, "notes": ["The conductivity is a mean over directions, for the perfect lattice as it is at 0 K, whether or not that survives to this temperature.", "The force constants were fitted to the forces in 70 randomly displaced supercells, with Born charges found by perturbation theory with r²SCAN.", "The strongest bonds set the cubic forces' share, which says little of a loosely held atom.", "The carriers' medians are weighted by the heat that each mode carries, and that of the free path needn't be the product of the other two. These medians follow whichever modes still carry the heat, so more scattering can raise them.", "Branches are counted from the lowest at each wavevector.", "The phonons' mesh has 270 wavevectors, and a listed mode's share of the heat is that of all its equivalent wavevectors together. The modes nearest Γ also stand for the longer waves that the mesh misses, so their shares, and those of the lowest frequencies, depend on the mesh.", "Tunnelling between branches is in the conductivity, and is left out of the shares of the heat and of the medians.", "The grains' walls are taken to scatter every phonon. The values by axis within one grain have the bulk crystal's tunnelling.", "An element's sites are numbered in the order in which the structure lists them.", "Wavevectors q are in the reciprocal axes of the conventional cell.", "The remaining notes are on the crystal's structure and ground state.", "The gap in r²SCAN is typically 20 to 30% too narrow, by our tests."], "values": {"conductivity_W_per_m_K": 7.2, "conductivity_by_axis_W_per_m_K": {"a": 6.1, "b": 6.0, "c": 9.2}, "principal_conductivities_W_per_m_K": [6.0, 6.0, 9.6], "isotopically_pure_conductivity_W_per_m_K": 7.3, "conductivity_in_100_nm_grains_W_per_m_K": 4.8, "conductivity_by_axis_within_one_100_nm_grain_W_per_m_K": {"a": 4.1, "b": 3.7, "c": 6.7}, "frequency_below_which_heat_is_carried_in_100_nm_grains_cm-1": {"50%": 82, "90%": 222}, "percent_of_heat_by_the_lowest_three_branches_in_100_nm_grains": 51, "lattice_thermal_diffusivity_mm2_per_s": 3.2, "isochoric_heat_capacity_MJ_per_m3_K": 2.29, "heat_carriers": {"median_free_path_nm": 42, "median_speed_km_per_s": 2.7, "median_lifetime_ps": 13, "percent_of_heat_capacity_that_carries_half_the_heat": 1.1}, "frequency_below_which_heat_is_carried_cm-1": {"50%": 61, "90%": 183}, "percent_of_heat_by_frequency_cm-1": {"0 to 25": 13, "25 to 50": 25, "50 to 75": 24, "75 to 100": 11, "100 to 125": 7, "125 to 150": 5, "150 to 175": 3, "175 to 200": 3, "200 to 225": 2, "225 to 250": 2, "over 250": 5}, "percent_of_heat_by_branch": {"1": 23, "2": 26, "3": 17, "4": 4, "5": 3, "6": 2, "7 to 72": 25}, "modes_that_carry_the_most_heat": [{"branch": 2, "at": "q = (0, 1/5, 0)", "equivalent_wavevectors": 2, "frequency_cm-1": 25, "speed_km_per_s": 3.3, "lifetime_ps": 130, "percent_of_heat": 3.5}, {"branch": 2, "at": "q = (0, 0, 1/9)", "equivalent_wavevectors": 2, "frequency_cm-1": 21, "speed_km_per_s": 3.2, "lifetime_ps": 130, "percent_of_heat": 2.9}, {"branch": 3, "at": "q = (0, 1/5, 0)", "equivalent_wavevectors": 2, "frequency_cm-1": 47, "speed_km_per_s": 6.3, "lifetime_ps": 29, "percent_of_heat": 2.8}, {"branch": 1, "at": "q = (1/3, 0, 0)", "equivalent_wavevectors": 2, "frequency_cm-1": 23, "speed_km_per_s": 2.9, "lifetime_ps": 110, "percent_of_heat": 2.7}, {"branch": 3, "at": "q = (0, 1/5, 1/9)", "equivalent_wavevectors": 4, "frequency_cm-1": 62, "speed_km_per_s": 5.7, "lifetime_ps": 15, "percent_of_heat": 2.0}, {"branch": 3, "at": "q = (1/3, 0, 0)", "equivalent_wavevectors": 2, "frequency_cm-1": 52, "speed_km_per_s": 5.7, "lifetime_ps": 20, "percent_of_heat": 1.9}, {"branch": 2, "at": "q = (1/3, 1/5, 0)", "equivalent_wavevectors": 4, "frequency_cm-1": 35, "speed_km_per_s": 3.0, "lifetime_ps": 45, "percent_of_heat": 1.8}, {"branch": 2, "at": "q = (0, 1/5, 1/9)", "equivalent_wavevectors": 4, "frequency_cm-1": 35, "speed_km_per_s": 3.4, "lifetime_ps": 36, "percent_of_heat": 1.8}], "heat_capacity_weighted_anharmonic_linewidth_percent_of_frequency": 1.3, "cubic_forces_at_classical_thermal_displacements_percent_of_harmonic": 16, "four_phonon_percent_of_heat_carrying_phonons_scattering": 8, "tunnelling_percent_of_conductivity": 7}, "structure": {"cell": {"a": 13.113, "b": 9.119, "c": 5.617, "beta": 104.78}, "sites": [["Ca", "4e", 0, 0.2066, 0.25], ["Ga", "8f", 0.121, 0.4365, 0.7447], ["Ga", "8f", 0.16, 0.0852, 0.8134], ["O", "4e", 0, 0.464, 0.25], ["O", "8f", 0.1136, 0.25, 0.6355], ["O", "8f", 0.1141, 0.0659, 0.0935], ["O", "8f", 0.1929, 0.4384, 0.0801]], "relaxed_in": "r²SCAN", "starting_structure": "a measured one from the Crystallography Open Database"}, "ground_state": {"method": "r²SCAN", "program": "dft", "energy_above_hull_meV_per_atom": 0, "magnetic_order": "none"}, "notes_on_the_results": {"notes": ["The direction of the lowest principal value lies along b.", "The conductivity would be 9% higher without four-phonon scattering, and 1% lower in the relaxation-time approximation.", "Our own correction for the longest sound waves, which phono3py's mesh samples poorly, gives 13% of the conductivity.", "Tunnelling isn't calculated again for the mean values without four-phonon scattering, with one isotope of each element and in grains, but is held at 0.49 W/(m K).", "By the fitted force constants, the lowest optical mode at Γ is 84 cm⁻¹, moving the atoms mostly along c, with 80% of its kinetic energy on Ga (53% on Ga1 and 27% on Ga2) and 20% on O (10% on O4); and the lowest mode of the waves that double the cell, at the zone-boundary point q = (1, 0, 0), is 30 cm⁻¹, moving the atoms mostly along a, with 59% of its kinetic energy on Ga (36% on Ga2 and 23% on Ga1), 28% on O (13% on O4 and 11% on O3) and 13% on Ca. Under 40 cm⁻¹ the fit can be off by tens of cm⁻¹, and can hide a weak instability.", "A separate calculation of its harmonic spectrum, by frozen waves, found no imaginary mode at its own wavevectors."]}, "run_times": {"this_property": ["Drawing of randomly displaced supercells: 3 s on 4 vCPUs (AMD EPYC).", "r²SCAN single point, 72 runs: from 8 s (96 atoms, 2 k-points) to 32 s (120 atoms, 2×2×2 k-mesh) on 16 vCPUs (AMD EPYC), summing to 20 min.", "r²SCAN single point, 2 runs (72 atoms, 3 k-points): 19 s each on 4 vCPUs (AMD EPYC).", "r²SCAN DFPT permittivity and Born charges with their ground state (24 atoms, 32 k-points, further k-points of its own for the field's response): 33 s on 16 vCPUs (AMD EPYC).", "phono3py and FourPhonon, phonon Boltzmann transport with three-phonon scattering and randomly sampled four-phonon processes, after a fit of force constants to given forces (24 atoms, 270 three-phonon q-points): 8.2 min on 16 vCPUs (AMD EPYC).", "Together these used 7.6 vCPU-hours."]}}